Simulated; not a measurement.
{"material": "amorphous Zr₀.₆Hf₀.₄O₂ on Ge", "family": "amorphous insulators on silicon, germanium and other cubic channels", "design": {"channel": "Ge", "host": "Zr", "guest": "Hf", "share": 0.4, "nitrogen": 0}, "what": "one periodic stack of amorphous Zr₀.₆Hf₀.₄O₂ and Ge(001), with two interfaces", "formula": "Hf16Zr24Ge88O96", "method": "A stack is periodic, with two abrupt interfaces on Ge(001), and has no native oxide, interlayer, hydrogen or fixed charge. The insulator has just enough extra anions to take the electrons of the faces' cut bonds. The insulator was melted and quenched between the faces by the learned potential PET-MAD, with every mass set to 25 u, under restraints that keep the channel whole, its back bonds free of anions, the anions apart and the film unpolarised. Then r²SCAN relaxed it for up to about eight steps at one k-point, with the channel's inner planes held, and lined up the two sides by the potentials at their atoms. The insulator's edges are medians over 6 cells of the glass alone, which PET-MAD quenched and r²SCAN relaxed. They are from PBE0 with 1/ε∞ of exact exchange, in one snapshot of PET-MAD's zero-point and 300 K vibrations. The channel's edges are HSE06's at r²SCAN's lattice, with the valence edge raised as spin–orbit coupling raises r²SCAN's. The code is our DFT code, but for the channel's lattice and spin–orbit shift and the glass's ε∞, which are VASP's.", "check_against_measurements": {"summary": "This method failed its check, against internal photoemission from one group on 12 channels and photoemission from seven groups on silicon. Between channels, a change in the insulator's conduction edge over the channel's valence edge was 0.68 eV off (root mean square), where 0.5 was allowed and predicting no change gives 0.70. A change of insulator was 0.69 eV off for electrons, against 0.64, and 0.87 for holes, against 0.92. Without silica, both were about twice as far off as predicting no change. Against internal photoemission, the conduction edges of insulators other than silica lay 0.5 eV too low on silicon, on average, and 0.5 eV too high on germanium. Barriers for holes were 0.7 eV too high on average, and Al₂O₃'s and HfO₂'s on silicon 0.9 to 2.3 eV too high. Nine of the alloy channels weren't compared, SiGe among them. The channel's gap, which the barrier for electrons subtracts, is unchecked, as are the density, the permittivity and the bonds.", "properties": {}}, "caveats": ["The potential feels no long-range field, and it sets where the ions near the interface end up, and so the interface's dipole. Melting eight pairs again in r²SCAN moved their mean barriers by up to 0.7 eV, and the standard errors leave that out.", "A stack has a gap if r²SCAN gives it over 0.3 eV at its one k-point. The others are averaged in, and the mean is unsound if they are the majority.", "By our own rule, a cell is partly crystallised if its cations' strongest Bragg peak is over half a perfect crystal's. Glassy ones have 0.15 to 0.4 of it, and some lie between.", "The hybrid's gaps of these glasses can miss those of real films by about 2 eV either way. Silica's is 9.9 eV against a measured 8.9 (Afanas'ev and Stesmans, 2000)."], "this_stack": {"electron_barrier_ev": 1.996, "hole_barrier_ev": 3.019, "r2scan_gap_at_one_k_point_ev": 0.848}, "mean_of_all_stacks": {"electron_barrier_ev": 2.233, "hole_barrier_ev": 2.783, "percent_with_a_gap": 100.0}, "partly_crystallised": false, "strongest_bragg_peak_of_the_cations": 0.268, "mean_atom_of_the_channel_faces": {"bonds_to_insulator_anions": 2.125, "bonds_to_insulator_cations": 0.0, "bonds_along_the_face": 0.0, "share_with_under_four_bonds": 0.0}, "largest_force_left_ev_angstrom": 0.034, "quench_ps": 13.8, "structure_from_learned_potential": {"lattice_angstrom": [[11.361, 0.0, 0.0], [0.0, 11.361, 0.0], [0.0, 0.0, 30.357]], "sites_fractional": [["Ge", 0.0202, 0.0189, 0.4641], ["Ge", 0.2352, 0.2206, 0.481], ["Ge", 0.9963, 0.477, 0.469], ["Ge", 0.3002, 0.7767, 0.4666], ["Ge", 0.4968, 0.994, 0.4676], ["Ge", 0.7936, 0.2616, 0.468], ["Ge", 0.5232, 0.5147, 0.4764], ["Ge", 0.7366, 0.7161, 0.4653], ["Ge", 0.1417, 0.3688, 0.4262], ["Ge", 0.3709, 0.1246, 0.4248], ["Ge", 0.1366, 0.8708, 0.4236], ["Ge", 0.3929, 0.6229, 0.4222], ["Ge", 0.63, 0.3697, 0.4282], ["Ge", 0.8857, 0.1271, 0.4157], ["Ge", 0.633, 0.8734, 0.423], ["Ge", 0.8792, 0.6104, 0.4206], ["Ge", 0.0118, 0.2573, 0.374], ["Ge", 0.2508, 0.0014, 0.3751], ["Ge", 0.0012, 0.7487, 0.377], ["Ge", 0.2556, 0.5018, 0.3775], ["Ge", 0.4995, 0.2509, 0.3785], ["Ge", 0.7517, 0.9999, 0.3748], ["Ge", 0.5071, 0.7537, 0.3745], ["Ge", 0.747, 0.4932, 0.3753], ["Ge", 0.125, 0.125, 0.3275], ["Ge", 0.375, 0.375, 0.3275], ["Ge", 0.125, 0.625, 0.3275], ["Ge", 0.375, 0.875, 0.3275], ["Ge", 0.625, 0.125, 0.3275], ["Ge", 0.875, 0.375, 0.3275], ["Ge", 0.625, 0.625, 0.3275], ["Ge", 0.875, 0.875, 0.3275], ["Ge", 0.0, 0.0, 0.2807], ["Ge", 0.25, 0.25, 0.2807], ["Ge", 0.0, 0.5, 0.2807], ["Ge", 0.25, 0.75, 0.2807], ["Ge", 0.5, 0.0, 0.2807], ["Ge", 0.75, 0.25, 0.2807], ["Ge", 0.5, 0.5, 0.2807], ["Ge", 0.75, 0.75, 0.2807], ["Ge", 0.125, 0.375, 0.2339], ["Ge", 0.375, 0.125, 0.2339], ["Ge", 0.125, 0.875, 0.2339], ["Ge", 0.375, 0.625, 0.2339], ["Ge", 0.625, 0.375, 0.2339], ["Ge", 0.875, 0.125, 0.2339], ["Ge", 0.625, 0.875, 0.2339], ["Ge", 0.875, 0.625, 0.2339], ["Ge", 0.0, 0.25, 0.1871], ["Ge", 0.25, 0.0, 0.1871], ["Ge", 0.0, 0.75, 0.1871], ["Ge", 0.25, 0.5, 0.1871], ["Ge", 0.5, 0.25, 0.1871], ["Ge", 0.75, 0.0, 0.1871], ["Ge", 0.5, 0.75, 0.1871], ["Ge", 0.75, 0.5, 0.1871], ["Ge", 0.125, 0.125, 0.1403], ["Ge", 0.375, 0.375, 0.1403], ["Ge", 0.125, 0.625, 0.1403], ["Ge", 0.375, 0.875, 0.1403], ["Ge", 0.625, 0.125, 0.1403], ["Ge", 0.875, 0.375, 0.1403], ["Ge", 0.625, 0.625, 0.1403], ["Ge", 0.875, 0.875, 0.1403], ["Ge", 0.0019, 0.0025, 0.0925], ["Ge", 0.2548, 0.2418, 0.0919], ["Ge", 0.0002, 0.5008, 0.0938], ["Ge", 0.2478, 0.7533, 0.0921], ["Ge", 0.4979, 0.0026, 0.0915], ["Ge", 0.7429, 0.2535, 0.0909], ["Ge", 0.503, 0.4972, 0.0918], ["Ge", 0.7526, 0.7431, 0.0936], ["Ge", 0.1199, 0.3663, 0.0503], ["Ge", 0.3853, 0.131, 0.0386], ["Ge", 0.1239, 0.8782, 0.0436], ["Ge", 0.3734, 0.6254, 0.0468], ["Ge", 0.6281, 0.3843, 0.0404], ["Ge", 0.8732, 0.1241, 0.0467], ["Ge", 0.6235, 0.8659, 0.0494], ["Ge", 0.8742, 0.6184, 0.0449], ["Ge", 0.9839, 0.2625, 0.9999], ["Ge", 0.278, 0.9703, 0.9941], ["Ge", 0.9794, 0.7663, 0.0001], ["Ge", 0.2513, 0.486, 0.0054], ["Ge", 0.4807, 0.2869, 0.9844], ["Ge", 0.7594, 0.9775, 0.0048], ["Ge", 0.5035, 0.7458, 0.9985], ["Ge", 0.791, 0.4847, 0.9854], ["O", 0.609, 0.5905, 0.8468], ["O", 0.6629, 0.5262, 0.955], ["O", 0.7359, 0.9458, 0.5651], ["O", 0.4786, 0.923, 0.7867], ["O", 0.5315, 0.5509, 0.7222], ["O", 0.9477, 0.9867, 0.5999], ["O", 0.7122, 0.3979, 0.7862], ["Hf", 0.8999, 0.8411, 0.5574], ["O", 0.2586, 0.9791, 0.9329], ["O", 0.3652, 0.1505, 0.7524], ["O", 0.3709, 0.0987, 0.8337], ["Zr", 0.7626, 0.7845, 0.7279], ["Hf", 0.1637, 0.631, 0.556], ["O", 0.0554, 0.7114, 0.8682], ["O", 0.1345, 0.1738, 0.6857], ["O", 0.9537, 0.9809, 0.5152], ["Hf", 0.2929, 0.2486, 0.7041], ["O", 0.8987, 0.3652, 0.4896], ["O", 0.7109, 0.0154, 0.9513], ["Zr", 0.4134, 0.9841, 0.7279], ["O", 0.8278, 0.7624, 0.5071], ["Zr", 0.0245, 0.5646, 0.7383], ["Zr", 0.6563, 0.119, 0.5622], ["O", 0.519, 0.797, 0.6166], ["O", 0.7935, 0.7745, 0.8917], ["O", 0.9892, 0.7232, 0.7741], ["Zr", 0.2503, 0.5665, 0.6543], ["O", 0.4663, 0.4645, 0.5273], ["Hf", 0.2232, 0.1087, 0.7927], ["Zr", 0.3617, 0.525, 0.752], ["O", 0.0425, 0.7473, 0.5665], ["O", 0.3884, 0.0167, 0.5809], ["O", 0.0488, 0.8969, 0.6943], ["O", 0.2899, 0.232, 0.5353], ["O", 0.272, 0.4296, 0.7042], ["O", 0.1604, 0.8436, 0.8143], ["Zr", 0.5231, 0.1792, 0.654], ["Zr", 0.1276, 0.8965, 0.8818], ["Hf", 0.8662, 0.3986, 0.8281], ["Zr", 0.553, 0.7444, 0.8039], ["Hf", 0.8453, 0.9461, 0.9124], ["O", 0.7293, 0.0365, 0.8649], ["O", 0.8605, 0.5742, 0.8502], ["O", 0.0156, 0.9348, 0.9269], ["O", 0.6181, 0.0463, 0.6231], ["Hf", 0.3448, 0.8757, 0.6177], ["O", 0.7241, 0.4588, 0.6776], ["Zr", 0.573, 0.3963, 0.8374], ["Zr", 0.0054, 0.2407, 0.7326], ["O", 0.3384, 0.6505, 0.7038], ["Hf", 0.2244, 0.6775, 0.83], ["O", 0.4444, 0.4311, 0.879], ["O", 0.788, 0.1735, 0.5164], ["O", 0.3651, 0.1002, 0.669], ["O", 0.6925, 0.239, 0.6872], ["O", 0.2465, 0.4908, 0.591], ["Zr", 0.9477, 0.1295, 0.5595], ["Zr", 0.7182, 0.6077, 0.9002], ["Hf", 0.6162, 0.3955, 0.7266], ["O", 0.5464, 0.7348, 0.9413], ["O", 0.3414, 0.2819, 0.6266], ["O", 0.6057, 0.2464, 0.9517], ["O", 0.8695, 0.4618, 0.6128], ["O", 0.2107, 0.5426, 0.873], ["O", 0.8165, 0.7499, 0.6067], ["Zr", 0.4191, 0.4158, 0.5886], ["O", 0.8199, 0.2015, 0.5972], ["Zr", 0.8507, 0.0627, 0.8091], ["O", 0.0897, 0.1728, 0.5922], ["O", 0.398, 0.8573, 0.6806], ["O", 0.9969, 0.3977, 0.8817], ["Zr", 0.7107, 0.2027, 0.9041], ["O", 0.3796, 0.4261, 0.9763], ["Hf", 0.0593, 0.899, 0.7586], ["O", 0.1708, 0.4914, 0.9539], ["O", 0.8702, 0.6441, 0.7094], ["Zr", 0.0475, 0.0313, 0.6537], ["Zr", 0.042, 0.5695, 0.9122], ["Hf", 0.6792, 0.8711, 0.6223], ["O", 0.2595, 0.7179, 0.6128], ["O", 0.4741, 0.4041, 0.7812], ["O", 0.8464, 0.186, 0.7579], ["O", 0.9353, 0.9222, 0.8467], ["O", 0.8668, 0.347, 0.9751], ["O", 0.9078, 0.1381, 0.6809], ["Zr", 0.8339, 0.3182, 0.6502], ["Zr", 0.8916, 0.7445, 0.832], ["O", 0.9612, 0.3715, 0.6924], ["O", 0.0889, 0.586, 0.6781], ["O", 0.2318, 0.9721, 0.7502], ["O", 0.395, 0.8873, 0.4884], ["O", 0.5584, 0.2628, 0.5927], ["O", 0.3952, 0.8612, 0.9803], ["Hf", 0.553, 0.0334, 0.834], ["O", 0.5863, 0.2133, 0.8517], ["O", 0.6832, 0.0504, 0.783], ["O", 0.6793, 0.7041, 0.667], ["O", 0.4786, 0.3075, 0.6988], ["O", 0.392, 0.6585, 0.8019], ["O", 0.4773, 0.0243, 0.9007], ["O", 0.1004, 0.1365, 0.4928], ["O", 0.1999, 0.9824, 0.6231], ["O", 0.7385, 0.7503, 0.7949], ["O", 0.0708, 0.5332, 0.5144], ["Hf", 0.2706, 0.1405, 0.5944], ["O", 0.7317, 0.3777, 0.8776], ["O", 0.8743, 0.5603, 0.9384], ["O", 0.8568, 0.8616, 0.98], ["O", 0.5593, 0.0752, 0.5105], ["O", 0.2698, 0.7062, 0.5161], ["O", 0.2163, 0.2754, 0.8793], ["O", 0.0395, 0.0691, 0.7797], ["O", 0.9077, 0.223, 0.8379], ["Hf", 0.4383, 0.8551, 0.9107], ["O", 0.973, 0.4237, 0.7755], ["Zr", 0.318, 0.1234, 0.896], ["Zr", 0.8203, 0.5979, 0.647], ["Hf", 0.5013, 0.6933, 0.6774], ["O", 0.0605, 0.7021, 0.9575], ["O", 0.8823, 0.1364, 0.9149], ["O", 0.3767, 0.2399, 0.9395], ["Hf", 0.7448, 0.0799, 0.7166], ["O", 0.0779, 0.2244, 0.9557], ["O", 0.5801, 0.7732, 0.7355], ["O", 0.1857, 0.5799, 0.7743], ["O", 0.1478, 0.0725, 0.8619], ["O", 0.8674, 0.9296, 0.7564], ["O", 0.5526, 0.8468, 0.8582], ["O", 0.1731, 0.2591, 0.7623], ["O", 0.448, 0.5401, 0.6335], ["Zr", 0.0324, 0.2253, 0.8915], ["O", 0.7535, 0.9202, 0.6822], ["Zr", 0.2984, 0.4097, 0.9094], ["O", 0.6308, 0.622, 0.4915], ["O", 0.5669, 0.0584, 0.7074], ["O", 0.2938, 0.7914, 0.8815]]}, "structure_after_r2scan": {"lattice_angstrom": [[11.361, 0.0, 0.0], [0.0, 11.361, 0.0], [0.0, 0.0, 30.357]], "sites_fractional": [["Ge", 0.0155, 0.0223, 0.4631], ["Ge", 0.2288, 0.2247, 0.4766], ["Ge", 0.9889, 0.4812, 0.4679], ["Ge", 0.2942, 0.7813, 0.4652], ["Ge", 0.49, 0.9959, 0.4664], ["Ge", 0.7886, 0.2662, 0.4662], ["Ge", 0.5189, 0.5217, 0.4758], ["Ge", 0.7316, 0.7207, 0.4641], ["Ge", 0.1352, 0.3748, 0.4255], ["Ge", 0.3678, 0.126, 0.4232], ["Ge", 0.131, 0.8732, 0.4235], ["Ge", 0.3877, 0.6264, 0.4221], ["Ge", 0.6248, 0.3735, 0.4286], ["Ge", 0.8812, 0.129, 0.4155], ["Ge", 0.6291, 0.8768, 0.4231], ["Ge", 0.8736, 0.6144, 0.4201], ["Ge", 0.0104, 0.2568, 0.3735], ["Ge", 0.2484, 0.0005, 0.3743], ["Ge", 0.9996, 0.7485, 0.376], ["Ge", 0.2542, 0.5022, 0.3763], ["Ge", 0.4988, 0.2517, 0.3774], ["Ge", 0.7501, 0.9996, 0.3739], ["Ge", 0.506, 0.7536, 0.374], ["Ge", 0.7452, 0.493, 0.3747], ["Ge", 0.125, 0.125, 0.3275], ["Ge", 0.375, 0.375, 0.3275], ["Ge", 0.125, 0.625, 0.3275], ["Ge", 0.375, 0.875, 0.3275], ["Ge", 0.625, 0.125, 0.3275], ["Ge", 0.875, 0.375, 0.3275], ["Ge", 0.625, 0.625, 0.3275], ["Ge", 0.875, 0.875, 0.3275], ["Ge", 0.0, 0.0, 0.2807], ["Ge", 0.25, 0.25, 0.2807], ["Ge", 0.0, 0.5, 0.2807], ["Ge", 0.25, 0.75, 0.2807], ["Ge", 0.5, 0.0, 0.2807], ["Ge", 0.75, 0.25, 0.2807], ["Ge", 0.5, 0.5, 0.2807], ["Ge", 0.75, 0.75, 0.2807], ["Ge", 0.125, 0.375, 0.2339], ["Ge", 0.375, 0.125, 0.2339], ["Ge", 0.125, 0.875, 0.2339], ["Ge", 0.375, 0.625, 0.2339], ["Ge", 0.625, 0.375, 0.2339], ["Ge", 0.875, 0.125, 0.2339], ["Ge", 0.625, 0.875, 0.2339], ["Ge", 0.875, 0.625, 0.2339], ["Ge", 0.0, 0.25, 0.1871], ["Ge", 0.25, 0.0, 0.1871], ["Ge", 0.0, 0.75, 0.1871], ["Ge", 0.25, 0.5, 0.1871], ["Ge", 0.5, 0.25, 0.1871], ["Ge", 0.75, 0.0, 0.1871], ["Ge", 0.5, 0.75, 0.1871], ["Ge", 0.75, 0.5, 0.1871], ["Ge", 0.125, 0.125, 0.1403], ["Ge", 0.375, 0.375, 0.1403], ["Ge", 0.125, 0.625, 0.1403], ["Ge", 0.375, 0.875, 0.1403], ["Ge", 0.625, 0.125, 0.1403], ["Ge", 0.875, 0.375, 0.1403], ["Ge", 0.625, 0.625, 0.1403], ["Ge", 0.875, 0.875, 0.1403], ["Ge", 0.9995, 0.005, 0.0929], ["Ge", 0.253, 0.2433, 0.0919], ["Ge", 0.9987, 0.5027, 0.0941], ["Ge", 0.2452, 0.7567, 0.0928], ["Ge", 0.4938, 0.0056, 0.0917], ["Ge", 0.7398, 0.255, 0.0908], ["Ge", 0.5014, 0.4991, 0.0915], ["Ge", 0.7512, 0.7438, 0.094], ["Ge", 0.1167, 0.3679, 0.05], ["Ge", 0.3833, 0.1363, 0.0371], ["Ge", 0.1203, 0.8813, 0.0439], ["Ge", 0.3691, 0.6293, 0.0471], ["Ge", 0.6273, 0.3884, 0.039], ["Ge", 0.8693, 0.1251, 0.0462], ["Ge", 0.6184, 0.8663, 0.0508], ["Ge", 0.8737, 0.6215, 0.0448], ["Ge", 0.976, 0.2681, 0.0002], ["Ge", 0.2705, 0.9786, 0.9959], ["Ge", 0.9767, 0.7705, 0.001], ["Ge", 0.2478, 0.4896, 0.0062], ["Ge", 0.4796, 0.293, 0.9838], ["Ge", 0.7547, 0.9744, 0.0068], ["Ge", 0.4927, 0.7554, 0.9996], ["Ge", 0.7835, 0.4926, 0.9872], ["O", 0.5971, 0.6035, 0.8454], ["O", 0.6566, 0.5378, 0.9562], ["O", 0.7258, 0.9582, 0.5644], ["O", 0.4682, 0.9386, 0.7875], ["O", 0.518, 0.5635, 0.7216], ["O", 0.9363, 0.9957, 0.5997], ["O", 0.6987, 0.411, 0.7846], ["Hf", 0.8899, 0.8493, 0.5567], ["O", 0.2447, 0.9902, 0.9356], ["O", 0.3529, 0.1656, 0.7529], ["O", 0.3596, 0.1156, 0.8348], ["Zr", 0.7516, 0.7967, 0.7276], ["Hf", 0.1526, 0.6389, 0.5547], ["O", 0.0435, 0.7188, 0.8683], ["O", 0.122, 0.1874, 0.6847], ["O", 0.9478, 0.9879, 0.5146], ["Hf", 0.2805, 0.2615, 0.7036], ["O", 0.8938, 0.3676, 0.4886], ["O", 0.7, 0.0093, 0.9542], ["Zr", 0.4016, 0.999, 0.7287], ["O", 0.8207, 0.7692, 0.5066], ["Zr", 0.0121, 0.5787, 0.7378], ["Zr", 0.6434, 0.1286, 0.561], ["O", 0.5066, 0.8135, 0.6176], ["O", 0.7822, 0.7788, 0.8915], ["O", 0.9733, 0.739, 0.7726], ["Zr", 0.2394, 0.5799, 0.6533], ["O", 0.4605, 0.4753, 0.5273], ["Hf", 0.2119, 0.126, 0.7937], ["Zr", 0.3479, 0.5399, 0.7514], ["O", 0.0312, 0.7543, 0.5663], ["O", 0.3794, 0.0322, 0.582], ["O", 0.0409, 0.9151, 0.6953], ["O", 0.2792, 0.2398, 0.5316], ["O", 0.2615, 0.4427, 0.7034], ["O", 0.1455, 0.8528, 0.815], ["Zr", 0.5106, 0.1886, 0.6534], ["Zr", 0.1149, 0.9054, 0.8825], ["Hf", 0.8532, 0.4109, 0.8262], ["Zr", 0.5431, 0.7558, 0.8046], ["Hf", 0.8303, 0.9516, 0.913], ["O", 0.7156, 0.0478, 0.8664], ["O", 0.8498, 0.583, 0.8479], ["O", 0.0014, 0.9399, 0.9269], ["O", 0.608, 0.0581, 0.6227], ["Hf", 0.3319, 0.8908, 0.6183], ["O", 0.7083, 0.471, 0.6756], ["Zr", 0.5594, 0.4103, 0.8353], ["Zr", 0.9927, 0.2535, 0.7315], ["O", 0.3256, 0.6639, 0.7031], ["Hf", 0.2137, 0.6882, 0.8306], ["O", 0.4349, 0.4432, 0.8786], ["O", 0.7766, 0.1814, 0.5154], ["O", 0.3541, 0.1125, 0.6708], ["O", 0.6806, 0.251, 0.687], ["O", 0.2379, 0.5028, 0.5905], ["Zr", 0.9336, 0.1372, 0.5584], ["Zr", 0.711, 0.6074, 0.8994], ["Hf", 0.6019, 0.4081, 0.7249], ["O", 0.5313, 0.742, 0.9425], ["O", 0.3282, 0.2909, 0.6242], ["O", 0.6027, 0.256, 0.9488], ["O", 0.8554, 0.4729, 0.6117], ["O", 0.2015, 0.5524, 0.8737], ["O", 0.8032, 0.7615, 0.6059], ["Zr", 0.412, 0.4278, 0.5883], ["O", 0.8069, 0.2105, 0.5966], ["Zr", 0.8361, 0.0742, 0.8096], ["O", 0.0748, 0.1849, 0.5903], ["O", 0.3826, 0.8716, 0.6815], ["O", 0.9864, 0.4058, 0.8802], ["Zr", 0.7092, 0.2218, 0.9007], ["O", 0.3765, 0.4347, 0.9765], ["Hf", 0.0473, 0.9153, 0.7597], ["O", 0.1646, 0.4982, 0.9551], ["O", 0.8578, 0.6552, 0.708], ["Zr", 0.0359, 0.0452, 0.6529], ["Zr", 0.0359, 0.5768, 0.9127], ["Hf", 0.6684, 0.8846, 0.622], ["O", 0.2485, 0.7315, 0.6129], ["O", 0.4591, 0.4164, 0.7797], ["O", 0.8357, 0.1993, 0.7587], ["O", 0.9205, 0.9322, 0.8463], ["O", 0.8602, 0.3545, 0.9761], ["O", 0.8952, 0.1498, 0.6809], ["Zr", 0.8197, 0.3298, 0.6487], ["Zr", 0.8805, 0.7543, 0.8322], ["O", 0.9451, 0.3834, 0.6916], ["O", 0.0788, 0.5977, 0.6784], ["O", 0.2205, 0.9871, 0.7532], ["O", 0.3878, 0.891, 0.488], ["O", 0.5468, 0.2748, 0.5925], ["O", 0.386, 0.8711, 0.9815], ["Hf", 0.54, 0.0465, 0.835], ["O", 0.5796, 0.2284, 0.8503], ["O", 0.6706, 0.0645, 0.7837], ["O", 0.667, 0.7183, 0.6671], ["O", 0.4657, 0.32, 0.6969], ["O", 0.3794, 0.6716, 0.8019], ["O", 0.4628, 0.0334, 0.9013], ["O", 0.0977, 0.1393, 0.4897], ["O", 0.1878, 0.9981, 0.6216], ["O", 0.7277, 0.7658, 0.7948], ["O", 0.0605, 0.5395, 0.5139], ["Hf", 0.2572, 0.1549, 0.5903], ["O", 0.7173, 0.4025, 0.8768], ["O", 0.868, 0.5647, 0.938], ["O", 0.8519, 0.861, 0.9817], ["O", 0.5477, 0.0807, 0.5096], ["O", 0.2579, 0.7133, 0.5148], ["O", 0.2056, 0.2856, 0.8805], ["O", 0.0271, 0.0848, 0.7817], ["O", 0.8778, 0.235, 0.842], ["Hf", 0.4272, 0.8636, 0.9113], ["O", 0.9613, 0.4346, 0.7747], ["Zr", 0.306, 0.1325, 0.8976], ["Zr", 0.8053, 0.6092, 0.6459], ["Hf", 0.4893, 0.7079, 0.6777], ["O", 0.0548, 0.7094, 0.9571], ["O", 0.8714, 0.1422, 0.917], ["O", 0.3702, 0.2497, 0.9394], ["Hf", 0.7337, 0.0921, 0.7169], ["O", 0.0678, 0.2338, 0.9548], ["O", 0.5682, 0.7853, 0.7359], ["O", 0.1716, 0.5942, 0.7745], ["O", 0.1359, 0.0824, 0.8629], ["O", 0.8542, 0.9468, 0.7556], ["O", 0.5393, 0.8577, 0.8588], ["O", 0.16, 0.2735, 0.7612], ["O", 0.438, 0.5531, 0.6333], ["Zr", 0.0201, 0.2341, 0.8916], ["O", 0.7417, 0.9326, 0.6821], ["Zr", 0.2915, 0.4186, 0.9102], ["O", 0.6254, 0.6292, 0.491], ["O", 0.556, 0.0712, 0.7077], ["O", 0.2809, 0.803, 0.8825]]}, "definitions": "The barrier for holes is the channel's valence edge less the insulator's, and that for electrons is the insulator's conduction edge less the channel's. By our own rule, the glass's valence edge passes over one filled level for every 20 anions, which in oxides usually puts it 0.2 to 0.7 eV under the highest, and with nitrogen can put it further. Its conduction edge passes over up to as many empty levels that are spread over fewer than ten atoms.", "run_times": ["r²SCAN and HSE06 on the channel's crystal in our DFT code (8 atoms): 44 s on 16 vCPUs (Intel Xeon).", "melt, quench and vibrations of the glass with PET-MAD, 6 runs (99 atoms): 1,718 to 1,877 s each on 4 vCPUs (AMD EPYC).", "r²SCAN relaxation of the glass in our DFT code, 6 runs (99 atoms): 141 to 843 s each on 16 vCPUs (AMD EPYC, Intel Xeon).", "levels of the glass in our DFT code, once with HSE06 and twice with dielectric-dependent PBE0, 6 runs (99 atoms): 269 to 452 s each on 16 vCPUs (AMD EPYC).", "melt and quench of the insulator on the channel with PET-MAD, 10 runs (224 atoms): 1,155 to 3,379 s each on 16 vCPUs (AMD EPYC).", "r²SCAN relaxation of the stack in our DFT code, 10 runs (224 atoms): 191 to 580 s each on 16 vCPUs (AMD EPYC, Intel Xeon)."]}